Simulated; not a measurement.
{"formula": "GdHoO2Se", "space_group": "P3m1", "property": "orbital make-up of the electronic states", "method": {"name": "r²SCAN, with Löwdin's projections of the states", "program": "our DFT code", "known_error": "In our tests on 61 crystals, our DFT code and VASP agreed within 0.05 eV on a centre and 1 point on a share nine times in ten, but another choice of orbitals often changes a share by 10 to 60% of itself, and typically moves a centre by 0.1 eV, or by 0.3 for an early metal's d and 0.7 for a metal's p."}, "notes": ["Our DFT code projects the states on free atoms' orbitals, made orthogonal by Löwdin's method, and our own script averages over energy, so counts and shares are approximate.", "A shell's centre is the mean energy of the middle 80% of its filled states, over all its element's atoms, and its marks are the means around their 10% and 90% points. Its count includes its share of the bonds, so a formally empty shell has one too.", "What a shell has below the lowest energy that is counted, as in the 2s bands of N, O and F, is left out, so its count can be short.", "r²SCAN puts Gd's filled 4f states about 3 eV too high, and its empty ones too low.", "Energies are from the valence-band top, and states are counted down to −12 eV. A shell may have gaps between its marks, so its centre is a mean and needn't be a level. Weight in a distant band can pull a mark far out, and the centre too.", "The shares of the highest filled and the lowest empty state are means over any states that are degenerate with them. Those within 0.3 eV can differ, since a flatter band nearby can outweigh that state.", "The rest of the states lies in shells that aren't named, such as most elements' outer s, or in no orbital, as between the atoms. At the lowest empty state it is so large that the named shells are a poor description. Most metals' empty p shells aren't projected on, so their neighbours' counts and shares take in part of that weight.", "The d shells of Gd and Ho are wide enough to take in part of the neighbours' states, so their weight in the filled states can be too high.", "These states are calculated without spin–orbit coupling, which would split Gd 4f and Se 4p.", "The remaining notes are on the crystal's structure and ground state.", "Ho is calculated as trivalent, with its 4f electrons held in the core, so their moment and levels are left out. Its PAW file is pslibrary's, regenerated with an added f projector that was set by agreement with VASP.", "The gap in r²SCAN is usually too narrow, but the 4f levels that are left out, above all Pr's and Tb's, can really lie inside a wide gap, and make the real one narrower still.", "r²SCAN can choose the wrong magnetic order, or give one to a crystal that really has none."], "structure": {"cell": {"a": 3.846, "c": 6.816}, "sites": [["Gd", "1a", 0, 0, 0], ["Ho", "1b", "1/3", "2/3", 0.4187], ["O", "1a", 0, 0, 0.3393], ["O", "1b", "1/3", "2/3", 0.0892], ["Se", "1c", "2/3", "1/3", 0.7061]], "relaxed_in": "r²SCAN", "starting_structure": "a calculated one from the Open Quantum Materials Database"}, "values": {"filled_shells": {"Gd 5d": {"electrons_per_atom": 1.4, "centre_eV": -3.44, "lower_mark_eV": -6.2, "upper_mark_eV": -1.5}, "Gd 4f": {"electrons_per_atom": 7.1, "centre_eV": -3.81, "lower_mark_eV": -4.2, "upper_mark_eV": -3.3}, "Ho 5d": {"electrons_per_atom": 1.4, "centre_eV": -3.44, "lower_mark_eV": -6.2, "upper_mark_eV": -1.5}, "O 2p": {"electrons_per_atom": 4.9, "centre_eV": -3.37, "lower_mark_eV": -4.5, "upper_mark_eV": -1.9}, "Se 4p": {"electrons_per_atom": 4.7, "centre_eV": -1.8, "lower_mark_eV": -3.6, "upper_mark_eV": -0.7}}, "shares_within_0.3_eV_of_the_valence_band_top_percent": {"Se 4p": 82, "O 2p": 7, "Gd 5d": 4, "Ho 5d": 4, "Gd 4f": 2, "the rest": 1}, "shares_within_0.3_eV_of_the_conduction_band_bottom_percent": {"Gd 5d": 30, "Gd 4f": 30, "Ho 5d": 22, "O 2p": 6, "Se 4p": 1, "the rest": 11}, "shares_of_the_highest_filled_state_percent": {"Se 4p": 85, "O 2p": 8, "Gd 4f": 2, "Gd 5d": 2, "Ho 5d": 2, "the rest": 1}, "shares_of_the_lowest_empty_state_percent": {"Gd 4f": 28, "Gd 5d": 16, "Ho 5d": 13, "O 2p": 3, "the rest": 40}}, "ground_state": {"method": "r²SCAN", "program": "our DFT code", "energy_above_hull_meV_per_atom": 4, "magnetic_order_without_the_4f_moments_of_Ho": "antiferromagnetic"}, "run_times": {"this_property": ["Our DFT code, r²SCAN single point with density of states (20 atoms, 4×4×4 k-mesh, 576-point k-mesh for the density of states, spin-polarised): 3.4 min on 16 vCPUs (Intel Xeon)."]}}